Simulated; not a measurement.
{"formula": "Cs3Rb3Zn2O5", "space_group": "Cm", "property": "orbital make-up of the electronic states", "method": {"name": "r²SCAN, with Löwdin's projections of the states", "program": "our DFT code", "known_error": "In our tests on 61 crystals, our DFT code and VASP agreed within 0.05 eV on a centre and 1 point on a share nine times in ten, but another choice of orbitals often changes a share by 10 to 60% of itself, and typically moves a centre by 0.1 eV, or by 0.3 for an early metal's d and 0.7 for a metal's p."}, "notes": ["Our DFT code projects the states on free atoms' orbitals, made orthogonal by Löwdin's method, and our own script averages over energy, so counts and shares are approximate.", "A shell's centre is the mean energy of the middle 80% of its filled states, over all its element's atoms, and its marks are the means around their 10% and 90% points. Its count includes its share of the bonds, so a formally empty shell has one too.", "What a shell has below the lowest energy that is counted, as in the 2s bands of N, O and F, is left out, so its count can be short.", "In our tests against measurement (in arXiv:1505.05245 and arXiv:2007.11150), r²SCAN put the d states of Zn and Cd 1.6 to 3.2 eV too high.", "The shares of the highest filled and the lowest empty state are means over any states that are degenerate with them. Those within 0.3 eV can differ, since a flatter band nearby can outweigh that state.", "The empty d shell of Cs isn't projected on, so the other atoms' shares take in part of that weight.", "These states are calculated without spin–orbit coupling, which would split Cs 5p and Rb 4p.", "The remaining notes are on the crystal's structure and ground state.", "The gap of an oxide of Zn, Cd, In or tetravalent Sn in r²SCAN is often half the real one."], "caution": "Some of these results are doubtful; see the notes after them.", "values": {"filled_shells": {"Cs 5p": {"electrons_per_atom": 5.9, "centre_eV": -8.45, "lower_mark_eV": -9.1, "upper_mark_eV": -7.7}, "Rb 4p": {"electrons_per_atom": 6.0, "centre_eV": -10.79, "lower_mark_eV": -11.1, "upper_mark_eV": -10.3}, "Zn 3d": {"electrons_per_atom": 9.9, "centre_eV": -5.07, "lower_mark_eV": -5.4, "upper_mark_eV": -3.4}, "O 2p": {"electrons_per_atom": 5.4, "centre_eV": -1.15, "lower_mark_eV": -3.8, "upper_mark_eV": -0.1}}, "shares_within_0.3_eV_of_the_valence_band_top_percent": {"O 2p": 83, "Zn 3d": 11, "the rest": 6}, "shares_within_0.3_eV_of_the_conduction_band_bottom_percent": {"O 2p": 9, "Zn 3d": 2, "the rest": 90}, "shares_of_the_highest_filled_state_percent": {"O 2p": 84, "Zn 3d": 12, "the rest": 4}, "shares_of_the_lowest_empty_state_percent": {"O 2p": 6, "Zn 3d": 2, "the rest": 92}}, "structure": {"cell": {"a": 7.216, "b": 12.195, "c": 7.072, "beta": 94.92}, "sites": [["Cs", "2a", 0, 0, 0], ["Cs", "4b", 0.1504, 0.2595, 0.3262], ["Rb", "2a", 0.3002, 0, 0.6498], ["Rb", "4b", 0.1483, 0.2824, 0.8196], ["Zn", "2a", 0.448, 0, 0.1457], ["Zn", "2a", 0.8332, 0, 0.5257], ["O", "2a", 0.5907, 0, 0.3888], ["O", "4b", 0.3615, 0.1321, 0.0321], ["O", "4b", 0.4458, 0.3676, 0.6073]], "relaxed_in": "r²SCAN", "starting_structure": "a calculated one from the Open Quantum Materials Database"}, "ground_state": {"method": "r²SCAN", "program": "our DFT code", "energy_above_hull_meV_per_atom": 14, "magnetic_order": "none"}, "notes_on_the_results": {"notes": ["Energies are from the valence-band top, and states are counted down to −12 eV, or −17 for Cs 5p, Rb 4p and Zn 3d. A shell may have gaps between its marks, so its centre is a mean and needn't be a level. Weight in a distant band can pull a mark far out, and the centre too.", "The highest energy at which Cs 5p holds most of the states is −7.20 eV, and the next band begins 1.40 eV above that. The highest energy at which Rb 4p holds most of the states is −10.20 eV, and the next band begins 0.90 eV above that.", "The rest of the states lies in shells that aren't named, such as most elements' outer s, or in no orbital, as between the atoms. At the conduction-band bottom it is so large that the named shells are a poor description. Most metals' empty p shells aren't projected on, so their neighbours' counts and shares take in part of that weight."]}, "run_times": {"this_property": ["Our DFT code, r²SCAN single point with density of states (13 atoms, 4×4×4 k-mesh, 648-point k-mesh for the density of states): 33 s on 16 vCPUs (AMD EPYC)."]}}